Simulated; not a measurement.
{"reaction": "GaMe2(OiPr) → GaMe(OiPr) + Me", "what": "Loss of Me from isopropoxodimethylgallium as a radical, in the gas", "ligands": {"Me": "methyl", "OiPr": "isopropoxo"}, "about": "Each species is calculated as one uncharged molecule in vacuum, in its lowest form found, whatever its form in a real solid, liquid or vapour. Molecules are chosen to fill series, and some have never been made.", "series": ["Loss of Me from MMe2(OiPr) as a radical, in the gas", "Loss of X from Ga(OiPr)X2 as a radical, in the gas", "Loss of Me from GaMe2Z as a radical, in the gas"], "method": {"program": "The DFT code, in Gaussian basis sets, with all electrons and scalar relativity (X2C).", "structures": "Shapes, conformers and spins were searched with the learned potential OrbMol-v2. The lowest few of each spin were then relaxed in PBE0-D3(BJ), which also gave the harmonic vibrations. That used x2c-TZVPPall on C and H, and the energies' basis on other atoms.", "energies": "Single points on those structures, each with a search for lower electronic states, in x2c-TZVPPall (quadruple zeta from K on) with added diffuse functions, and with no counterpoise correction. Open shells are unrestricted, and so is a singlet where that lowers it. Each species has the spin that is lowest in ωB97M-V, which is the main method. ωB97M(2) is a double hybrid.", "CCSD(T)": "On restricted Hartree–Fock orbitals, in x2c-TZVPPall, plus MP2's change on going to x2c-QZVPPall with added diffuse functions. Hf to Hg instead have cc-pwCVTZ-PP and cc-pwCVQZ-PP, with core potentials. The valence is correlated, with any shells just under it, and the rest is frozen. It isn't extrapolated to a complete basis.", "thermal_terms": "An ideal gas at 1 bar, of rigid rotors with PBE0-D3(BJ)'s unscaled harmonic vibrations. The entropy of modes under about 100 cm⁻¹ is damped by Grimme's formula. Only one conformer counts, so entropies and free energies of floppy molecules are rough. All the methods share these terms, and the spin–orbit shift.", "charges_and_bond_orders": "Intrinsic charges and spin populations come from the DFT code's own form of intrinsic atomic orbitals, and bond orders are Wiberg–Mayer indices in similar orbitals.", "spin_orbit_coupling": "Only degenerate radicals' first-order lowering is counted, from their PBE0 orbitals, or for a free atom from the DFT code's built-in PBE atom."}, "check_against_measurements": "This reaction counts as unchecked, as the check had too few cases like it. On 36 measured main-group bond enthalpies (nearly all to H, halogens or alkyls, and none of them to Ga or In), ωB97M-V is off by a mean of 10 kJ/mol (3.1%), and passes the marks that were set beforehand.", "check_of_the_search": "Of 139 random reactions that were searched again, with 2.5 times the effort and other random starts, 0 of 263 species and 2 of 32 saddles came out over 4 kJ/mol lower. The largest fall in a barrier was 41 kJ/mol (13%). The reaction enthalpies moved by a mean of 0.1 kJ/mol (0.04%). That leaves out 1 whose repeat hadn't ended.", "products_less_reactants": {"enthalpy_at_298_K_kJ_per_mol": {"ωB97M-V": 315.1, "PBE0-D3(BJ)": 303.6, "r²SCAN-D4": 287.3, "ωB97M(2)": 319.4, "CCSD(T)": 318.3}, "agreement": "The 5 values agree on its sign. They span 32 kJ/mol, or 10% of ωB97M-V's.", "its_parts_kJ_per_mol": {"ωB97M-V electronic energy": 329.1, "spin–orbit shift": 0.0, "PBE0-D3(BJ) zero-point energy": -18.2, "heating to 298 K": 4.2}, "PBE0-D3(BJ)_entropy_at_298_K_J_per_mol_K": 154, "ωB97M-V_Gibbs_energy_at_1_bar_kJ_per_mol": {"298 K": 269, "500 K": 237, "700 K": 204}, "D3(BJ)_dispersion's_part_of_PBE0's_value_kJ_per_mol": 5.3}, "the_broken_bond_in_PBE0-D3(BJ)": {"ligand": "Me", "distances_Å": {"Ga–C": 1.953}, "bond_order": 0.87, "relaxed_force_constant_N_per_m": 234, "ligand's_intrinsic_charge_e": -0.3, "ligand's_Bader_charge_e": -0.4, "electronic_energy_to_part_the_unrelaxed_fragments_kJ_per_mol": 354, "their_relaxation_afterwards_kJ_per_mol": {"the rest": -2, "the ligand": -35}}, "ceilings_on_the_rate": {"method": "A rough ceiling, as no path was searched: the equilibrium constant, times the rate at which the two products would rejoin if every collision of hard spheres 5 Å across did so, and at most kT/h. A barrier to rejoining, a change of spin or the need to line up makes the real rate lower, perhaps by powers of ten. It's the forward rate alone, in the high-pressure limit, so a small molecule at a reactor's pressure can be far slower, and a surface far faster. The rates aren't checked against measurements, and an error of 10 kJ/mol changes one 8-fold at 300 °C. The methods share their entropies, whose error can be tenfold too, and isn't in the spread.", "200 °C": {"log10_of_the_rate_per_s": {"ωB97M-V": -16.6, "PBE0-D3(BJ)": -15.3, "r²SCAN-D4": -13.5, "ωB97M(2)": -17.1, "CCSD(T)": -16.9}, "spread_across_methods_in_powers_of_ten": 3.5, "in_ωB97M-V": {"set_by": "the products' parting", "ΔH_kJ_per_mol": 315, "log10_of_the_prefactor_of_exp(−ΔH/RT)_per_s": 18.2}}, "300 °C": {"log10_of_the_rate_per_s": {"ωB97M-V": -10.5, "PBE0-D3(BJ)": -9.5, "r²SCAN-D4": -8.0, "ωB97M(2)": -10.9, "CCSD(T)": -10.8}, "spread_across_methods_in_powers_of_ten": 2.9, "in_ωB97M-V": {"set_by": "the products' parting", "ΔH_kJ_per_mol": 315, "log10_of_the_prefactor_of_exp(−ΔH/RT)_per_s": 18.2}}, "400 °C": {"log10_of_the_rate_per_s": {"ωB97M-V": -6.3, "PBE0-D3(BJ)": -5.4, "r²SCAN-D4": -4.1, "ωB97M(2)": -6.6, "CCSD(T)": -6.5}, "spread_across_methods_in_powers_of_ten": 2.5, "in_ωB97M-V": {"set_by": "the products' parting", "ΔH_kJ_per_mol": 314, "log10_of_the_prefactor_of_exp(−ΔH/RT)_per_s": 18.1}}}, "species": [{"species": "GaMe2(OiPr)", "name": "isopropoxodimethylgallium", "formula": "C5H13GaO", "spin": "singlet", "starts_relaxed": {"by the learned potential": 32, "by DFT, until clearly higher": 2}, "in_PBE0-D3(BJ)": {"bonds_to_the_centre": [{"ligand": "Me", "count": 2, "distances_Å": {"Ga–C": 1.953}, "bond_order": 0.87, "relaxed_force_constant_N_per_m": 234, "ligand's_intrinsic_charge_e": -0.3}, {"ligand": "OiPr", "count": 1, "distances_Å": {"Ga–O": 1.792}, "bond_order": 0.85, "relaxed_force_constant_N_per_m": 340, "ligand's_intrinsic_charge_e": -0.44}], "angles_degrees": {"C–Ga–C": [130], "C–Ga–O": [112, 118]}, "centre's_charge_e": {"intrinsic": 1.03, "Bader": 1.47}, "dipole_moment_D": 1.54, "highest_filled_level_eV": -7.43, "orbital_gap_eV": 7.0, "zero_point_energy_kJ_per_mol": 444.9, "entropy_at_298_K_J_per_mol_K": 447, "strongest_harmonic_infrared_bands_[cm⁻¹,km/mol]": [[657, 54], [778, 82], [1022, 101], [1166, 114], [3129, 92]], "atoms_Å": "Ga 0.000 0.000 0.000; C -0.622 -1.696 0.742; H -1.449 -2.101 0.159; H -0.984 -1.539 1.762; H 0.180 -2.434 0.781; C -0.998 1.466 -0.796; H -1.690 1.895 -0.069; H -0.316 2.246 -1.135; H -1.590 1.118 -1.644; C 4.060 -0.262 -0.044; C 2.712 -0.562 0.582; C 2.753 -0.419 2.093; O 1.763 0.319 0.026; H 4.007 -0.366 -1.129; H 4.356 0.764 0.185; H 4.830 -0.940 0.333; H 2.449 -1.605 0.344; H 3.500 -1.082 2.535; H 2.998 0.610 2.362; H 1.782 -0.666 2.531"}}, {"species": "GaMe(OiPr)", "name": "isopropoxo(methyl)gallium", "formula": "C4H10GaO", "spin": "doublet", "⟨S²⟩_in_ωB97M-V": 0.754, "starts_relaxed": {"by the learned potential": 32, "by DFT, until clearly higher": 3}, "in_PBE0-D3(BJ)": {"bonds_to_the_centre": [{"ligand": "Me", "count": 1, "distances_Å": {"Ga–C": 1.991}, "bond_order": 0.92, "relaxed_force_constant_N_per_m": 179, "ligand's_intrinsic_charge_e": -0.24}, {"ligand": "OiPr", "count": 1, "distances_Å": {"Ga–O": 1.801}, "bond_order": 0.93, "relaxed_force_constant_N_per_m": 306, "ligand's_intrinsic_charge_e": -0.39}], "angles_degrees": {"C–Ga–O": [111]}, "centre's_charge_e": {"intrinsic": 0.64, "Bader": 0.97}, "centre's_intrinsic_spin_population": 0.68, "dipole_moment_D": 0.64, "highest_filled_level_eV": -5.38, "orbital_gap_eV": 2.99, "zero_point_energy_kJ_per_mol": 348.5, "entropy_at_298_K_J_per_mol_K": 406, "strongest_harmonic_infrared_bands_[cm⁻¹,km/mol]": [[558, 61], [1010, 72], [1172, 54], [1196, 118], [3112, 86]], "atoms_Å": "Ga 0.000 0.000 0.000; C -0.397 0.829 -1.766; H -0.092 1.876 -1.759; H 0.152 0.305 -2.549; H -1.471 0.746 -1.933; C -1.250 -0.365 3.155; C -1.629 -1.290 2.012; C -0.841 -2.587 2.053; O -1.495 -0.646 0.768; H -1.819 0.564 3.096; H -0.184 -0.122 3.104; H -1.446 -0.831 4.123; H -2.695 -1.535 2.108; H -1.121 -3.229 1.216; H -1.022 -3.131 2.982; H 0.232 -2.378 1.985"}}, {"species": "Me", "name": "methyl radical", "formula": "CH3", "smiles": "[CH3]", "spin": "doublet", "⟨S²⟩_in_ωB97M-V": 0.753}], "run_times": ["search over shapes, conformers and spins, with the learned potential OrbMol-v2, 3 runs (4 to 20 atoms): 14 to 175 s each on 4 vCPUs (AMD EPYC, Intel Xeon).", "PBE0-D3(BJ) relaxations and vibrations, in the DFT code, 2 runs (16 to 20 atoms): 191 to 224 s each on 8 vCPUs (AMD EPYC, Intel Xeon).", "single points in four functionals, with PBE0's charges and bond orders, in the DFT code, 2 runs (16 to 20 atoms): 69 to 103 s each on 8 vCPUs (AMD EPYC).", "PBE0-D3(BJ) relaxations and vibrations, in the DFT code (4 atoms): 14 s on 4 vCPUs (Intel Xeon).", "single points in four functionals, with PBE0's charges and bond orders, in the DFT code (4 atoms): 15 s on 4 vCPUs (AMD EPYC).", "CCSD(T) in a triple-zeta basis, and MP2 in a quadruple-zeta one, in the DFT code, 2 runs (16 to 20 atoms): 318 to 618 s each on 16 vCPUs (AMD EPYC).", "CCSD(T) in a triple-zeta basis, and MP2 in a quadruple-zeta one, in the DFT code (4 atoms): 4 s on 4 vCPUs (AMD EPYC).", "PBE0-D3(BJ) single points of the two unrelaxed fragments, in the DFT code (16 atoms): 8 s on 4 vCPUs (AMD EPYC)."]}